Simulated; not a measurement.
{"property": "capture of carriers at a defect's level", "host": "α-Al₂O₃", "formula": "Al2O3", "space_group": "R-3c", "defect": "Ca on a site of Al next to N on a site of O", "symbol": "Ca_Al–N_O", "level": "(0/-1)", "method": "Every value is calculated by DFT, and not measured, in our plane-wave PAW DFT code. Each is under its method's name: the screened hybrid HSE06; DD-r²SCAN, which is r²SCAN with a share of 1/ε∞ = 0.322 of unscreened exact exchange; the middle-range hybrid HISS; or plain r²SCAN, whose gap is too narrow. The cell has 190 sites, on r²SCAN's lattice, with one mean-value k-point and smooth cutoffs centred on 510 eV (HSE06 and HISS) and 540 eV (DD-r²SCAN and r²SCAN). Each charge's start came from a search of many sites, shapes and spins in r²SCAN and HSE06, on an earlier build. HSE06 relaxed those starts. To find two states that a downhill path joins, one charge's structure is then given the other charge and relaxed. Each method relaxed both states at those spins, and followed each along the line through the minima, with closed shells kept unpolarised. Lower electronic states were searched for at both minima's structures, and not at the other points. The points take a looser SCF tolerance than the default, which moved a test's energy by under 0.2 meV. Where the carrier leaves its orbital on the defect, the difference of the two curves is extended as a straight line. Levels have Kumagai and Oba's correction (Phys. Rev. B 89, 195205), and count from that method's own band edges. The ions beyond the cell are added, as a second vibration that a point charge displaces, to the relaxation energies, Huang–Rhys factors, light, barriers and cross-sections. Cross-sections follow Alkauskas, Yan and Van de Walle (Phys. Rev. B 90, 075202), on each method's anharmonic curves. All take HSE06's electron–phonon coupling with the bands within 26 meV of the edge, uncorrected for the cell's charge, and a point charge's Sommerfeld factor at HSE06's harmonic mean mass. That analysis is by our own code. There is no spin–orbit coupling, dispersion term, vibrational entropy or narrowing of the gap by vibrations.", "lab_check": {"result": "This kind missed most of the marks that were set before it was compared with measurements. Only its levels passed. The figures are HSE06's, mostly for Si, Ge and GaN, and no gate oxide or silicon nitride was checked.", "levels": "Passed in HSE06 and DD-r²SCAN, and missed in the other two. 55 of 57 were found, and missed by 0.13 eV on average (10% of the gap), and by up to 0.67. DD-r²SCAN's missed by 0.13, HISS's by 0.18 and r²SCAN's by 0.28. Differences within a host missed by 0.14 eV, which is 90% of their mean size, though those over 0.2 eV had the right sign in 93% of pairs. The only three in oxides (Ga₂O₃ and ZnO) were all about 0.4 eV too shallow (34 to 71% of their depth). HSE06's gaps of GaN and AlN are 8% too narrow, and the other hybrids' 5 to 16% too wide. Oxides' gaps may be further off.", "relaxation_energies": "Missed. 20 were too large by 0.17 eV on average (53% of the measured mean), as an offset and not a factor, and the other hybrids' were larger still. In GaN about 0.07 eV of that comes from how the measured ones are defined. Changes within a host were good to 28%, and those over 0.1 eV had the right sign in 96% of pairs. Ten phonon energies were 37% too low, largely as they leave out the ions beyond the cell.", "light": "Missed. All 16 energies were too low, by 0.45 eV on average (17%; DD-r²SCAN's missed by 12% and HISS's by 11%) and by up to 1.3 in ZnO, though changes over 0.2 eV within a host all had the right sign. Ten widths in GaN were within 11% on average, but their order was unreliable.", "cross_sections": "Missed badly. 30 of 44 got a value. The 16 that release under three times their relaxation energy were off by a median factor of 10, and by up to 10⁵. The other 14 were off by a median factor of about 6,000, and by up to 10¹⁰ or more, nearly all too low, as were all 7 at attractive centres.", "barriers": "Missed. The cross-sections' own had a value for only 11, which missed by 0.02 eV on average, or as much as their size. Of the 16 classical barriers on the curves, 8 were under 0.1 eV, and the rest were 0.12 to 2.3 eV. So a high barrier or a small cross-section here doesn't show that the real capture is slow."}, "known_error": "A random sample, of 69 levels of 25 defects, was repeated in HSE06 in a cell about twice as large, at one k-point. In gaps over 2 eV the levels moved by 0.3% of the gap on average, the relaxation energies by 1.5% of their mean and the barriers by 5% of theirs. In narrower gaps those were 1.3%, 7% and 27%, the last mostly in a few cases. Cross-sections typically moved under twofold, but at worst by over 10⁵ (in Ge). By the later, fuller set of those repeats, about one in nine distances between the minima, and one in seven Huang–Rhys factors, moved by 10% or more. Searching 26 crossings in all coordinates changed their barriers by about 20% of their mean, and lowered 5 by over 0.1 eV. In a small cell, VASP's HSE06 repeated 172 sums of the two relaxation energies to 0.3% of their mean in the wider gaps, and to 0.5% in the narrower. In one more it ended in another electronic state, and was 55% higher. A barrier that rests on an extended curve is rough. Searching 61 defects again, with three times the random moves, found a lower state at 7 of their 183 stable charges (4%).", "definitions": "Q is the mass-weighted distance along the straight line from the higher charge's minimum (x = 0) to the lower's (x = 1). A charge's relaxation energy is its energy at the other's structure above its own minimum. Its phonon energy is from the cell's curvature along Q about that minimum, and its Huang–Rhys factor counts the phonons in its relaxation. A barrier on the curves is the least classical energy at which the two states meet, with the carrier at its band's edge. Tunnelling or a crossing off the line can make a real activation energy far lower, and a repulsive centre's field adds to it. Marcus's is (released − λ)²/4λ, for the mean relaxation energy λ, where the two are within twofold. A capture is inverted if it releases more than the final charge's relaxation energy. Light's energies are vertical ones, between the level and that band's edge. They're given where they lie in the gap and both charges keep the carrier on the defect, and don't show that it glows. A width is at half height, for a Gaussian. It takes one vibration along the line for all those in the cell, and so is narrower than they would give wherever soft and stiff ones both take part. A cross-section is for direct capture by many phonons alone, into one final structure, and is the coefficient over √(3kT/m), with the density-of-states mass. It leaves out capture through excited or hydrogen-like states, other vibrations, Auger capture and light, so a real one can be far larger. The carrier is taken to be in its band, though many oxides trap holes by themselves. A host's atom between the sites, with an empty site beside it, has sometimes just swung aside by about 1 Å, with its bonds whole. A small v is a vacancy.", "notes_with_values_in_HSE06_unless_they_name_another_method": ["Some of these results are doubtful; see the notes after them."], "band_gap_eV": {"HSE06": 8.11, "DD-r²SCAN": 10.15, "HISS": 9.45, "r²SCAN": 7.15}, "level_above_valence_band_eV": {"HSE06": 2.52, "DD-r²SCAN": 3.33, "HISS": 3.03, "r²SCAN": 1.54}, "distance_between_the_minima_u½Å": {"HSE06": 3.27, "DD-r²SCAN": 3.33, "HISS": 3.39, "r²SCAN": 3.13}, "longest_move_of_an_atom_Å": {"HSE06": 0.43, "DD-r²SCAN": 0.44, "HISS": 0.45, "r²SCAN": 0.4}, "part_of_each_relaxation_energy_from_ions_beyond_the_cell_eV": 0.39, "states": [{"charge": 0, "net_spin_μB": 0, "structure_in_HSE06": "One N lies 0.71 Å from a 4-fold site of O, with 1 O at 1.55 Å, 3 Al at 1.87 to 1.94 Å and 1 Ca at 2.21 Å. One Ca lies 0.39 Å from a 6-fold site of Al, with 5 O at 2.09 to 2.41 Å and 1 N at 2.21 Å. Those two atoms are 2.21 Å apart.", "relaxation_energy_eV": {"HSE06": 2.28, "DD-r²SCAN": 2.57, "HISS": 2.66, "r²SCAN": 1.67}, "phonon_energy_meV": {"HSE06": 65, "DD-r²SCAN": 67, "HISS": 69, "r²SCAN": 58}, "Huang_Rhys_factor": {"HSE06": 33.0, "DD-r²SCAN": 36.0, "HISS": 36.0, "r²SCAN": 26.0}}, {"charge": -1, "net_spin_μB": 1, "structure_in_HSE06": "One N lies 0.38 Å from a 4-fold site of O, with 3 Al at 1.84 to 1.92 Å, 1 Ca at 2.09 Å and 1 O at 2.29 Å. One Ca lies on a 6-fold site of Al, with 5 O at 2.08 to 2.28 Å and 1 N at 2.09 Å. Those two atoms are 2.09 Å apart.", "relaxation_energy_eV": {"HSE06": 4.74, "DD-r²SCAN": 5.14, "HISS": 5.32, "r²SCAN": 4.35}, "phonon_energy_meV": {"HSE06": 58, "DD-r²SCAN": 61, "HISS": 61, "r²SCAN": 58}, "Huang_Rhys_factor": {"HSE06": 78.0, "DD-r²SCAN": 81.0, "HISS": 85.0, "r²SCAN": 72.0}}], "electron_capture": {"reaction": "Ca_Al–N_O(0) + e⁻ → Ca_Al–N_O(-1)", "centre": "neutral", "energy_released_eV": {"HSE06": 5.6, "DD-r²SCAN": 6.82, "HISS": 6.41, "r²SCAN": 5.61}, "barrier_rests_on_an_extended_curve_in": "HSE06, DD-r²SCAN, HISS and r²SCAN", "barrier_on_the_curves_eV": {"HSE06": 0.04, "HISS": 0.07, "r²SCAN": 0.09}, "emitted_light_eV": {"HSE06": 0.86, "DD-r²SCAN": 1.68, "HISS": 1.1, "r²SCAN": 1.26}, "absorbed_light_that_frees_the_carrier_eV": {"HSE06": 7.88, "DD-r²SCAN": 9.39, "HISS": 9.07}, "doubts_on_the_cross_section": "In HSE06, DD-r²SCAN, HISS and r²SCAN the curves cross close to the minimum at which the coupling was taken, where a coupling that is linear in the move vanishes, so the cross-section may be off tenfold or more, mostly by being too small.", "direct_multiphonon_cross_section_at_300_K_cm²": {"HSE06": 1.2e-15, "DD-r²SCAN": 2.8e-16, "HISS": 9.2e-16, "r²SCAN": 8.9e-16}, "its_range_among_the_hybrids_in_decades": 0.6, "in_HSE06": {"coupling_eV_per_u½Å": 0.31, "coupling_taken_at": "Ca_Al–N_O(0)", "Sommerfeld_factor_at_300_K": 1.0, "coefficient_at_300_K_cm³_per_s": 2.3e-08, "cross_section_cm²": {"150 K": 1.5e-15, "450 K": 1.2e-15}, "its_activation_energy_near_300_K_eV": -0.01}}, "hole_capture": {"reaction": "Ca_Al–N_O(-1) + h⁺ → Ca_Al–N_O(0)", "centre": "attractive", "energy_released_eV": {"HSE06": 2.52, "DD-r²SCAN": 3.33, "HISS": 3.03, "r²SCAN": 1.54}, "barrier_on_the_curves_eV": {"HSE06": 0.02, "HISS": 0.04, "r²SCAN": 0.01}, "emitted_light_eV": {"HSE06": 0.23, "DD-r²SCAN": 0.76, "HISS": 0.37}, "absorbed_light_that_frees_the_carrier_eV": {"HSE06": 7.25, "DD-r²SCAN": 8.47, "HISS": 8.35, "r²SCAN": 5.89}, "doubts_on_the_cross_section": "A value over 2.0e-14 cm² passes what s-wave scattering allows at 300 K, so it only shows that the capture is very fast.", "direct_multiphonon_cross_section_at_300_K_cm²": {"HSE06": 1.9e-13, "DD-r²SCAN": 1e-14, "HISS": 1.2e-13, "r²SCAN": 2.9e-13}, "its_range_among_the_hybrids_in_decades": 1.3, "in_HSE06": {"coupling_eV_per_u½Å": 0.025, "coupling_taken_at": "Ca_Al–N_O(0)", "Sommerfeld_factor_at_300_K": 15.0, "coefficient_at_300_K_cm³_per_s": 1.5e-06, "cross_section_cm²": {"150 K": 3.8e-13, "450 K": 1.3e-13}, "its_activation_energy_near_300_K_eV": -0.03}}, "agreement_between_methods": {"the_level_lies": {"in the gap's lower half": "HSE06, DD-r²SCAN, HISS and r²SCAN"}, "the_lower_barrier_on_the_curves_is": {"neither, within 0.05 eV or both too high": "HSE06, DD-r²SCAN and HISS", "the hole's": "r²SCAN"}, "the_electron's_capture_is": {"inverted": "HSE06, DD-r²SCAN, HISS and r²SCAN"}, "the_hole's_capture_is": {"inverted": "HSE06, DD-r²SCAN and HISS", "not inverted": "r²SCAN"}, "range_of_λ_among_the_hybrids_as_percent_of_its_mean": 13}, "atoms_in_HSE06": {"orbital_that_takes_the_carrier": "By Löwdin's projections at x = 0.5 and one k-point, which can make like atoms differ, it has 60% on N1 (mostly p) and 25% on O1 (mostly p), and 0% on the half of the atoms that is furthest from the defect.", "bonds_and_near_distances_that_change_most_Å_from_0_to_-1": ["O1–N1 1.552 → 2.289", "Al4–O1 2.325 → 1.823", "O8–Ca1 2.993 → 3.186", "Al2–O7 2.160 → 2.018", "O6–Ca1 2.415 → 2.280", "N1–Ca1 2.214 → 2.092"], "columns": "atom | place at x = 0, in Å from the defect's middle | move to x = 1, in Å | moments at x = 0 and 1, in μB | Bader charges likewise", "nearest_atoms": ["N1 | -0.41 -0.99 -0.26 | 0.00 0.35 -0.01 | 0.00 0.68 | -1.36 -1.68", "Ca1 | 0.41 0.99 0.26 | 0.07 0.15 0.10 | 0.00 0.08 | 1.54 1.52", "O1 | -0.43 -2.55 -0.21 | 0.18 -0.38 -0.01 | 0.00 0.08 | -1.19 -1.67", "Al1 | 0.57 -1.57 -1.74 | -0.10 -0.05 0.14 | 0.00 0.02 | 2.57 2.57", "Al2 | 0.51 -1.59 1.29 | 0.00 -0.01 -0.16 | 0.00 0.02 | 2.57 2.58", "Al3 | -1.99 -0.30 -1.13 | 0.01 0.09 0.01 | 0.00 0.03 | 2.57 2.57", "O2 | 2.41 1.30 -0.30 | 0.04 0.00 0.00 | 0.00 0.00 | -1.68 -1.68", "O3 | -0.57 2.77 -0.28 | -0.03 0.03 -0.01 | 0.00 0.00 | -1.68 -1.68", "O4 | -1.05 1.18 2.00 | -0.01 0.04 0.02 | 0.00 0.00 | -1.69 -1.69", "O5 | 1.24 -0.17 2.04 | -0.01 -0.02 0.00 | 0.00 0.00 | -1.70 -1.69", "O6 | 1.26 2.46 1.98 | 0.04 0.02 0.03 | 0.00 0.01 | -1.69 -1.69", "O7 | 2.00 -1.59 -0.27 | -0.01 0.00 0.03 | 0.00 0.00 | -1.71 -1.73", "O8 | -1.11 1.02 -2.32 | -0.05 0.04 -0.06 | 0.00 0.01 | -1.72 -1.72", "Al4 | 0.54 -4.42 -1.19 | -0.05 0.06 0.10 | 0.00 0.01 | 2.58 2.59"]}, "curves_in_HSE06": {"columns": "x | Q in u½Å | the cell's energy in eV above its own minimum, of Ca_Al–N_O(0) | of Ca_Al–N_O(-1). Brackets mark a point that the curve leaves out, as one charge's electrons are changing their state there or before it, and a dash one that wasn't obtained.", "points": ["-0.52 | -1.69 | 2.671 | –", "-0.41 | -1.35 | 1.455 | –", "-0.29 | -0.96 | 0.632 | –", "-0.21 | -0.67 | 0.274 | (6.053)", "0.00 | 0.00 | 0.000 | 4.342", "0.25 | 0.82 | 0.239 | 2.328", "0.50 | 1.64 | 0.741 | 1.002", "0.75 | 2.45 | 1.307 | 0.254", "1.00 | 3.27 | 1.889 | 0.000", "1.19 | 3.89 | 2.425 | 0.161", "1.36 | 4.44 | 3.097 | 0.628", "1.52 | 4.97 | (4.013) | 1.435", "1.68 | 5.48 | (5.277) | 2.645"]}, "host_crystal": {"primitive_cell_Å": ["-4.7596 0.0000 0.0000", "2.3798 -4.1219 0.0000", "-2.3798 1.3740 4.3321"], "supercell_matrix": [[-2, -3, -1], [0, 2, -1], [3, 0, -1]], "nearest_image_Å": 12.7, "means_over_directions_in_r²SCAN": {"optical_permittivity": 3.1, "static_permittivity": 10.1, "mean_longitudinal_optical_phonon_meV": 108}, "masses_of_one_band_and_valley_in_HSE06": {"electron": {"density_of_states": 0.38, "harmonic_mean": 0.38}, "hole": {"density_of_states": 2.1, "harmonic_mean": 0.9}}}, "notes_on_the_results": {"notes_with_values_in_HSE06_unless_they_name_another_method": ["At the other charge's structure Ca_Al–N_O(0) has a lower electronic state than the one whose values are given: by 0.34 eV in HSE06 (net spin 2 μB), 0.65 eV in DD-r²SCAN (net spin 2 μB), 0.54 eV in HISS (net spin 2 μB) and 0.28 eV in r²SCAN (net spin 2 μB).", "This Ca_Al–N_O(-1) lies 0.24 eV above the lowest that was found at that charge, and so is metastable. The level between the two charges' lowest states is at 2.28 eV from the valence band's edge."]}, "run_times": ["HSE06 relaxation and search for lower electronic states in our DFT code, 4 runs (190 atoms): 19 to 55 s each on one H100.", "HSE06 in our DFT code: both charges' relaxations, the points of both curves, and the searches for lower electronic states (190 atoms): 185 s on one H100.", "HSE06 relaxation of the perfect supercell, and band edges in the primitive cell, in our DFT code (190 atoms): 22 s on one H200.", "HSE06 electron–phonon couplings with the band edges in our DFT code (190 atoms): 47 s on one H100.", "DD-r²SCAN in our DFT code: both charges' relaxations, the points of both curves, and the searches for lower electronic states (190 atoms): 241 s on one H100.", "DD-r²SCAN relaxation of the perfect supercell, and band edges in the primitive cell, in our DFT code (190 atoms): 14 s on one H200.", "HISS in our DFT code: both charges' relaxations, the points of both curves, and the searches for lower electronic states (190 atoms): 240 s on one H100.", "HISS relaxation of the perfect supercell, and band edges in the primitive cell, in our DFT code (190 atoms): 28 s on one H200.", "r²SCAN in our DFT code: both charges' relaxations, the points of both curves, and the searches for lower electronic states (190 atoms): 621 s on 32 vCPUs (Intel Xeon 6975P-C).", "r²SCAN relaxation of the perfect supercell, and band edges in the primitive cell, in our DFT code (190 atoms): 12 s on 32 vCPUs (AMD EPYC)."]}